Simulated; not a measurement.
{"material": "amorphous La₅₉Nb₄₁ oxide", "nominal_atomic_percent": {"La": 20.27, "Nb": 14.09, "O": 65.64}, "how_its_cells_were_made": "The learned potential PET-MAD-S 1.6 cooled 6 melts of about 99 atoms (starting temperature 3600 to 4300 K) at 79 to 94 K/ps, with its pressure corrected to DFT's, to 45% of their starting temperature, and then to 300 K in a few ps. VASP, in r²SCAN+rVV10 without spin, then relaxed each glass's atoms and volume at 0 K. Springs kept the hot anions from pairing. So fast a quench leaves more disorder than a real glass has, and the composition may really crystallise or unmix.", "cell": "Number 6 of 6. One cell's values scatter about the glass's.", "atoms_in_the_cell": {"La": 20, "Nb": 14, "O": 65}, "structure": {"method": "A learned potential's quench, last relaxed in r²SCAN+rVV10 by our DFT code.", "cubic_cell_side_angstrom": 11.504, "positions_angstrom": {"La": [[7.02, 2.77, 4.35], [8.33, 4.87, 6.9], [4.24, 0.34, 0.46], [5.29, 6.21, 9.94], [6.4, 2.15, 8.94], [6.75, 9.67, 3.83], [8.77, 0.27, 6.5], [1.17, 6.09, 10.33], [8.92, 8.61, 0.78], [2.61, 2.62, 3.81], [9.61, 5.65, 3.13], [11.31, 9.29, 8.51], [2.78, 2.88, 9.33], [6.82, 9.65, 9.14], [2.44, 6.56, 3.27], [0.91, 6.06, 6.63], [8.04, 3.63, 0.37], [10.72, 0.15, 2.77], [10.94, 3.04, 8.68], [4.23, 8.28, 6.24]], "Nb": [[7.51, 0.42, 1.34], [8.78, 6.4, 9.93], [0.44, 3.37, 1.25], [3.39, 9.04, 9.44], [10.78, 8.45, 4.42], [4.44, 4.45, 6.32], [9.1, 0.59, 10.32], [4.88, 0.44, 5.76], [10.57, 2.93, 5.05], [1.05, 0.69, 6.44], [5.9, 6.41, 2.53], [1.26, 9.42, 0.76], [4.11, 4.2, 1.01], [8.54, 8.22, 6.47]], "O": [[0.08, 3.82, 3.75], [9.45, 1.07, 0.7], [4.99, 8.25, 8.57], [11.02, 10.0, 0.96], [1.61, 9.58, 10.41], [2.43, 7.32, 5.34], [6.73, 0.4, 5.01], [0.17, 10.64, 6.56], [0.85, 1.72, 1.94], [4.57, 3.3, 7.79], [0.09, 6.71, 4.17], [8.52, 10.63, 2.38], [8.85, 5.99, 0.28], [10.63, 0.17, 9.48], [8.99, 4.02, 4.66], [7.86, 0.3, 8.79], [7.78, 2.55, 6.88], [6.89, 1.25, 11.22], [3.25, 4.71, 10.88], [10.72, 8.02, 6.39], [2.74, 9.53, 7.79], [7.19, 5.03, 2.68], [10.19, 3.95, 1.44], [9.43, 1.48, 4.37], [0.64, 1.52, 4.69], [4.38, 1.6, 10.12], [7.02, 7.87, 2.19], [10.03, 5.22, 9.12], [7.2, 7.67, 10.39], [6.14, 4.73, 5.64], [10.71, 4.23, 6.52], [5.38, 0.22, 7.49], [5.92, 11.09, 1.94], [1.37, 1.48, 8.1], [0.36, 9.73, 3.74], [0.98, 7.34, 8.53], [10.05, 7.86, 10.2], [2.79, 4.42, 5.33], [6.77, 8.83, 6.2], [8.94, 2.48, 9.91], [10.71, 1.67, 6.7], [3.68, 2.44, 1.57], [7.33, 4.95, 9.51], [9.75, 8.0, 2.89], [2.86, 0.69, 5.77], [2.45, 10.55, 1.52], [1.43, 7.63, 1.25], [4.74, 2.31, 5.01], [8.97, 9.64, 7.79], [8.13, 10.51, 11.13], [1.35, 4.58, 8.51], [9.1, 9.59, 4.99], [8.68, 6.75, 5.25], [4.93, 6.33, 0.92], [1.83, 4.54, 1.76], [7.44, 2.07, 2.19], [3.2, 7.36, 10.27], [8.24, 7.05, 7.96], [4.94, 7.33, 3.88], [4.64, 10.29, 4.92], [5.71, 3.89, 0.15], [0.67, 3.29, 10.91], [4.21, 5.97, 7.31], [4.6, 10.16, 10.34], [4.28, 4.81, 2.84]]}}, "density": {"method": "The volume that VASP's r²SCAN+rVV10 gave after the learned potential's quench.", "known_error": "It was 4% from the measured density (root mean square) in 45 oxide glasses and dense films.", "g_per_cm3": 5.58}, "thermal_conductivity": {"method": "Calculated by the harmonic theory of Allen and Feldman, in r²SCAN+rVV10 without spin, by our plane-wave PAW DFT code. That relaxed the cell's atoms again at its volume, to 0.003 eV/Å, and found its force constants by perturbation theory, at 500 eV and Γ. They were interpolated to 4×4×4 wavevectors, with the long-ranged forces of the Born charges. A mode's diffusivity sums its couplings to the others by the heat flux, and we gave that sum's delta function a Gaussian's standard deviation of 0.93 meV, which is four spacings of the lower half of the modes. The modes have Bose–Einstein statistics, and the structure is frozen at every temperature. Anharmonicity, the long free paths of sound waves, any electrons' heat and a film's interfaces are left out.", "known_error": "It usually reads low, and it failed its check on films. For about 55 bulk oxide glasses at room temperature, it gave a median 0.8 of the measured value, and 0.65 to 1.1 for eight in ten. About a quarter of those were measured as diffusivities, which we multiplied by our own heat capacities. For 19 oxide and nitride films the median was 0.8 too, but that range was 0.5 to 1.6, and it predicted the changes between one laboratory's films no better than assuming none. In–Zn and In–Ga–Zn oxides read 0.45 to 0.75, and no oxide of Hf or Zr could be checked. Other temperatures are nearly unchecked, and the cold values can be much lower still, as Si₃N₄'s was at 100 K.", "at_300_k_w_per_m_k": 0.668, "along_x_y_and_z_at_300_k_w_per_m_k": [0.677, 0.646, 0.682], "by_temperature_w_per_m_k": {"100 K": 0.381, "150 K": 0.494, "200 K": 0.573, "250 K": 0.628, "300 K": 0.668, "400 K": 0.718, "500 K": 0.746, "600 K": 0.763}}, "dielectric_response": {"method": "Perturbation theory in r²SCAN+rVV10 by our DFT code, on a shifted 2×2×2 mesh, with the ions' part from the harmonic modes at Γ. One soft mode can dominate that part in a cell.", "known_error": "These weren't themselves checked against measurements. In 356 oxide cells both constants were a median 2% above those of a method in VASP, whose static constant erred by about 25% against measured oxides. That one was 1.6 to 1.8 times too high for five of nine films with much La or Zr, and only 0.4 to 0.6 of the four highest measured constants, those of Nb₂O₅, SrTa₂O₆, LaLuO₃ and a bismuth borate.", "electronic_dielectric_constant": 4.2, "static_dielectric_constant": 21.6, "mean_born_charges_e": {"La": 4.32, "Nb": 5.15, "O": -2.44}}, "run_times": ["r²SCAN+rVV10 relaxation, perturbation theory with a field and Allen–Feldman sums in our DFT code (99 atoms): 632 s on 16 vCPUs (AMD EPYC)."]}